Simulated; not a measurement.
{"formula": "CaRh2Cu4", "space_group": "I4/mmm", "property": "Bader charges", "method": {"name": "r²SCAN, with Bader's analysis of the density", "program": "our DFT code", "known_error": "In our tests on over 100 crystals, our DFT code's and VASP's mean charges of an element differed by 0.01 e in the median, and by about 0.3 e at most, in perchlorates, where our DFT code's match a calculation with all the electrons."}, "notes": ["A Bader charge is not an oxidation state: in a salt it's usually smaller, and in an alloy it also counts how the atoms share the space.", "Our own script averages the atoms' charges, and gives any maximum of the density on a bond between two like atoms of a non-metal or metalloid to those atoms.", "Electrons between the atoms, as in an electride, count as an atom's unless the density has a maximum there.", "The remaining notes are on the crystal's structure and ground state.", "r²SCAN can give a metal moments that are too large, or that the real one lacks, and can choose the wrong order."], "caution": "The crystal's structure or ground state is in some doubt; see the notes after the results.", "values": {"mean_charges_e": {"Ca": 1.38, "Rh": -0.47, "Cu": -0.11}, "mean_basin_volumes_Å3": {"Ca": 12.2, "Rh": 17.5, "Cu": 13.7}}, "structure": {"cell": {"a": 6.349, "c": 5.06}, "sites": [["Ca", "2a", 0, 0, 0], ["Rh", "4d", 0, 0.5, 0.25], ["Cu", "8h", 0.3057, 0.3057, 0]], "relaxed_in": "r²SCAN", "starting_structure": "a calculated one from the Alexandria database"}, "ground_state": {"method": "r²SCAN", "program": "our DFT code", "energy_above_hull_meV_per_atom": 80, "magnetic_order": "ferromagnetic"}, "notes_on_the_results": {"notes": ["The remaining notes are on the crystal's structure and ground state.", "The ground state leaves out spin–orbit coupling, which is strong on Rh, and can change or remove the moments, and with them the order and any gap."]}, "run_times": {"this_property": ["Our DFT code, r²SCAN single point with Bader charges (7 atoms, 864 k-points, spin-polarised): 74 s on 4 vCPUs (Intel Xeon)."]}}